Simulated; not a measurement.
{"formula": "Zn3BeSe4", "space_group": "P-43m", "property": "point defect", "of": {"defect": "Li on Be's site"}, "method": {"name": "HSE06 supercell at one k-point, with the atoms held where r²SCAN left them after a search in PBEsol, and corrected for its size", "program": "VASP 6.6.1, with our DFT code for the band gap and the permittivities, and pydefect 0.10.1 for the correction", "known_error": "Only two deep acceptors' levels were checked, which were 0.06 and 0.13 eV deeper than measured; it binds localised holes less deeply than our study in r²SCAN, by up to 2 eV in the widest gaps."}, "notes": ["Charges from +1 to −1 were calculated, in a supercell of 48 atoms whose images lie 9.6 Å apart. There, at one mean-value k-point, away from Γ, VASP relaxed nine defect structures with PBEsol, and then, with r²SCAN, the best at each charge that the defect held. A relaxation stops, often at its first step in the second functional, once it is predicted to gain under 4 meV more in the first or 8 meV in the second, and that gain is counted. One that runs out of steps may have up to 50 meV left. The size correction (after Kumagai and Oba) uses a static permittivity of 9.0.", "Only the nearest neighbours are listed, so longer bonds may be left out.", "The remaining notes are on the crystal's structure and ground state.", "The gap in r²SCAN is typically 20 to 30% too narrow, by our tests."], "caution": "Some of these results are doubtful; see the notes after them.", "values": {"host_band_gap_eV": 2.99, "stable_charges": [0, -1], "further_charges_may_be_stable": true, "transition_levels": [{"charges": "0/-1", "above_valence_band_eV": 0.15, "below_conduction_band_eV": 2.84, "kind": "shallow acceptor"}]}, "structure": {"cell": {"a": 5.54}, "sites": [["Zn", "3c", 0, 0.5, 0.5], ["Be", "1a", 0, 0, 0], ["Se", "4e", 0.2367, 0.2367, 0.2367]], "relaxed_in": "r²SCAN", "starting_structure": "a calculated one, made by putting other elements into a structure from the Materials Project or the Crystallography Open Database and relaxing it with the learned potential PET-OMat"}, "ground_state": {"method": "r²SCAN", "program": "our DFT code", "energy_above_hull_meV_per_atom": 17, "magnetic_order": "none"}, "notes_on_the_results": {"notes": ["VASP then ran HSE06 on two of the defect's structures and on the perfect cell, with the atoms held. Those are the states that were stable in r²SCAN or might become so, and the hybrid hasn't tested any other charge. The valence-band top is the perfect cell's highest level, moved by r²SCAN's step from its k-point to the true top, and the gap of 3.0 eV is HSE06's by our DFT code.", "As the Fermi level rises through the gap, the defect's charge goes from 0 to −1. (0/−1) is shallow: no deeper state of its hole was found, and a hydrogen-like model with a calculated band mass of 0.92 free-electron masses binds it by roughly 0.15 eV. No positive state was found to be stable in the gap (but no starting structure put a second hole into the first one's distortion).", "Counting from the valence-band top, the study from r²SCAN's energies, in the same gap, has (0/−1) at 0.17 eV. That study's energy at a charge of 0 isn't plain r²SCAN's, whose self-interaction tends to spread a carrier. The trapped hole's energy is taken from its orbital, as calculated in the same structure without that carrier.", "At a charge of −1, it has 4 Se at 2.47 Å, where Be had 4 Se at 2.27 Å.", "A shallow level's depth isn't the hybrid's own, since the model takes its mass and permittivity from the study in r²SCAN. HSE06 often makes so wide a gap too narrow, by a few tenths of an eV or, in the widest, by over 2 eV, so levels may lie further from one edge or both than is given, and one just inside the true gap may be missed."]}, "run_times": {"this_property": ["Our DFT code, r²SCAN single point (8 atoms, 54 k-points): 6 s on 4 vCPUs (AMD EPYC).", "Our DFT code, HSE06 single point (8 atoms, 54 k-points): 13 s on 16 vCPUs (AMD EPYC).", "Our DFT code, r²SCAN single point with band energies (8 atoms, 108 k-points, bands at 4 k-points): 8 s on 4 vCPUs (AMD EPYC).", "Our DFT code, r²SCAN DFPT Γ-point phonons, permittivity and Born charges with their ground state (8 atoms, 5×5×5 k-mesh, further k-points of its own for the field's response): 22 s on 16 vCPUs (AMD EPYC).", "pydefect, finite-size charge corrections, 13 runs: 2 to 4 s each on 4 vCPUs (AMD EPYC), summing to 47 s.", "Its runs, timed or not, include those on the perfect crystal, and the semilocal search for the defect's structures."]}}